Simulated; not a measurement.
{"formula": "Sr2LaMg2In2", "space_group": "R-3m", "property": "orbital make-up of the electronic states", "method": {"name": "r²SCAN, with Löwdin's projections of the states", "program": "our DFT code", "known_error": "In our tests on 61 crystals, our DFT code and VASP agreed within 0.05 eV on a centre and 1 point on a share nine times in ten, but another choice of orbitals often changes a share by 10 to 60% of itself, and typically moves a centre by 0.1 eV, or by 0.3 for an early metal's d and 0.7 for a metal's p."}, "notes": ["Our DFT code projects the states on free atoms' orbitals, made orthogonal by Löwdin's method, and our own script averages over energy, so counts and shares are approximate.", "A shell's centre is the mean energy of the middle 80% of its filled states, over all its element's atoms, and its marks are the means around their 10% and 90% points. Its count includes its share of the bonds, so a formally empty shell has one too.", "Energies are from the Fermi level, and states are counted down to −12 eV, or −17 for La 5d, In 5s and In 5p. A shell may have gaps between its marks, so its centre is a mean and needn't be a level. Weight in a distant band can pull a mark far out, and the centre too.", "Densities of states are of both spins, and are converged to about 5%, except beside narrow peaks and in dips. Those at the Fermi level are averaged over about 0.1 eV, so beside a steep edge they take in its tail.", "The rest of the states lies in shells that aren't named, such as most elements' outer s, or in no orbital, as between the atoms. Most metals' empty p shells aren't projected on, so their neighbours' counts and shares take in part of that weight.", "The empty d shell of Sr is projected on for the shares, and not for the counts.", "The d shells of Sr and La are wide enough to take in part of the neighbours' states, so their weight in the filled states and at the Fermi level can be too high.", "The f shell of La is empty in the free atom, so its count is mixed in from other states, and its weight in the filled states and at the Fermi level depends much on the projection.", "These states are calculated without spin–orbit coupling, which would split In 5p.", "The remaining notes are on the crystal's structure and ground state.", "r²SCAN can give a metal moments that are too large, or that the real one lacks, and can choose the wrong order."], "caution": "The crystal's structure or ground state is in some doubt; see the notes after the results.", "values": {"filled_shells": {"La 5d": {"electrons_per_atom": 2.6, "centre_eV": -1.85, "lower_mark_eV": -5.0, "upper_mark_eV": -0.4}, "La 4f": {"electrons_per_atom": 0.1, "centre_eV": -0.99, "lower_mark_eV": -2.8, "upper_mark_eV": -0.2}, "In 5s": {"electrons_per_atom": 1.4, "centre_eV": -5.62, "lower_mark_eV": -6.4, "upper_mark_eV": -3.1}, "In 5p": {"electrons_per_atom": 3.3, "centre_eV": -1.54, "lower_mark_eV": -3.2, "upper_mark_eV": -0.5}}, "states_at_the_fermi_level_per_eV_per_atom": 0.4, "mean_states_per_eV_per_atom_in_ranges_from_the_fermi_level": {"−1.5 to 0 eV": 0.69, "−0.3 to 0 eV": 0.39, "0 to 0.3 eV": 0.51, "0 to 1.5 eV": 0.82}, "shares_at_the_fermi_level_percent": {"Sr 4d": 30, "La 5d": 26, "In 5p": 24, "La 4f": 2, "In 5s": 1, "the rest": 17}, "states_at_the_fermi_level_per_eV_per_atom_of_its_element": {"Sr 4d": 0.42, "La 5d": 0.71, "La 4f": 0.065, "In 5s": 0.014, "In 5p": 0.33}}, "structure": {"cell": {"a": 5.049, "c": 33.555}, "sites": [["Sr", "6c", 0, 0, 0.1178], ["La", "3a", 0, 0, 0], ["Mg", "6c", 0, 0, 0.3831], ["In", "6c", 0, 0, 0.2776]], "relaxed_in": "r²SCAN", "starting_structure": "a calculated one from the Alexandria database"}, "ground_state": {"method": "r²SCAN", "program": "our DFT code", "energy_above_hull_meV_per_atom": 49, "magnetic_order": "ferromagnetic", "kind_of_order_is_decided_in_this_method": false}, "notes_on_the_results": {"notes": ["Within 1.5 eV of the Fermi level the density of states, per eV and atom and averaged over about 0.1 eV, is highest (1.27) at +1.40 eV. Within 1.5 eV of the Fermi level it is lowest (0.36) at −0.10 eV.", "The remaining notes are on the crystal's structure and ground state.", "The magnetic order is undecided, since no order with opposed spins was tried."]}, "run_times": {"this_property": ["Our DFT code, r²SCAN single point with density of states, 6 runs (7 atoms, 15×15×15 k-mesh for the density of states, spin-polarised): from 83 s (8×8×8 k-mesh) to 2.5 min (12×12×12 k-mesh) on 16 vCPUs (AMD EPYC), summing to 11 min.", "Of these, the runs added for the analysis of the shells (methods run: r²SCAN) used 81 vCPU-minutes.", "Of these, the runs added for the analysis of the Fermi level (methods run: r²SCAN) used 96 vCPU-minutes.", "A calculation may also rest on runs that weren't added for it."]}}